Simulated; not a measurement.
{"material": "V₃Pt on Si(001)", "family": "metallic compounds on silicon and germanium", "design": {"semiconductor": "Si", "face": "(001)", "contact": "V3Pt"}, "name": "V₃Pt on Si(001)", "semiconductor": "Si", "semiconductor_face": "(001)", "contact": "V3Pt", "contact_structure": "relaxed from COD 1538794", "contact_space_group": "Pm-3n", "spin": "none, so any magnetic order is left out", "terminating_element": null, "segregated_element": null, "method": "Periodic cells of alternating semiconductor and contact, each with two interfaces and its own orientation of the contact, which takes the strain. The learned potential PET-MAD chose each cell's endings and arrangement. Our DFT code then relaxed all but the semiconductor's middle in r²SCAN (PAW, 480 eV). A barrier joins r²SCAN's Fermi level to the bulk's HSE06 band edges through the electrostatic potential in that middle, with spin–orbit coupling in the valence edge. It and the interface energy are means of the cell's two interfaces. The interface energy is against the bulk semiconductor and the strained contact, whose strain energy is the learned potential's, at the chemical potentials given, which are in the middle of any range that is left free, and against the pure element for any added atoms. That with no reservoir has each cell at the potentials that favour it least, of those that the two crystals allow. A relaxation has settled once its forces are under 0.12 eV/Å and the next step promises under 0.03 eV, or once they are under 0.35 eV/Å and two steps have gained under 0.03 eV.", "check_against_measurements": {"summary": "This method failed its comparison with measurements on such contacts. Against published barriers of 12 compound contacts on Si and Ge, half of them sputtered nitrides and most with one reading, it was 0.30 eV off (root mean square). The difference between two contacts was 0.36 eV off, which is worse than the 0.26 eV of predicting none, and had the right sign in only 7 of 18 pairs that differ by 0.2 eV or more. Three of the nitrides, including the worst miss, had an amorphous layer at the interface, which the calculation lacks, but it fails without them too. SiGe and interface energies are unchecked. So these values are this method's, and aren't known to be a real contact's.", "properties": {}}, "notes": ["every interface is clean and at 0 K; the search lets the outer 3 to 4 Å of each crystal mix, which for a reactive metal can take up most or all of the contact, as that may be only 11 Å thick", "the search is short and can miss the lowest arrangement, and the barriers have no image lowering or band bending", "the k-mesh is shifted to leave out the zone's centre, so states at a band's very edge aren't sampled; a negative barrier means that the Fermi level lies in the band, and its size is rough", "VASP supplied the band edges' small steps from the k-mesh to the true extrema, and the spin–orbit shift"], "caution": "Some of these results are doubtful; see the notes after them.", "electron_barrier_eV": 0.61, "hole_barrier_eV": 0.51, "hse06_band_gap_eV": 1.12, "interface_energy_J_per_m2": 0.89, "interface_energy_with_no_reservoir_J_per_m2": 1.15, "values_are": "means over the cells", "cells_without_a_result": 0, "barrier_standard_error_eV": 0.14, "barrier_standard_error_is": "from the 0.14 eV by which such a contact's cells usually scatter", "chemical_potentials_against_the_elements_eV": {"Si": 0.0, "V": -0.32, "Pt": -0.97}, "cells": [{"contact_face": "(100)", "contact_strains_percent": [1.7, 1.7], "area_angstrom2": 118.4, "formula": "Pt31Si144V81", "electron_barrier_eV": 0.61, "hole_barrier_eV": 0.51, "interface_energy_J_per_m2": 0.89, "depth_of_the_deepest_atom_whose_bonding_differs_from_the_bulks_angstrom": 5.4, "k_mesh": [4, 4, 1], "largest_force_eV_per_angstrom": 0.059, "relaxation_settled": true, "thickest_mixed_layer_angstrom": 2.8, "contact_atoms": 112, "contact_atoms_over_3.6_angstrom_from_the_semiconductors": 62, "structure_from_the_learned_potential": {"lattice_angstrom": [[7.693, 7.693, 0.0], [-7.693, 7.693, 0.0], [2.077, 1.722, 36.923]], "species": ["Pt", "Pt", "Pt", "Pt", "V", "V", "V", "Pt", "V", "V", "V", "V", "V", "V", "V", "V", "V", "V", "V", "V", "Si", "V", "V", "V", "V", "V", "V", "Pt", "V", "Pt", "V", "Pt", "Pt", "V", "Pt", "Si", "Si", "Si", "Si", "Si", "Si", "Si", "Si", "Si", "Si", "Si", "Si", "Si", "Si", "Pt", "Si", "Si", "Si", "Si", "Si", "Si", "Si", "Si", "Si", "Si", "Si", "Si", "Si", "Si", "Si", "Si", "Si", "Si", "Si", "Si", "Si", "Si", "Si", "Si", "Si", "Si", "Si", "Si", "Si", "Si", "Si", "Si", "Si", "Si", "Si", "Si", "Si", "Si", "Si", "Si", "Si", "Si", "Si", "Si", "Si", "Si", "Si", "Si", "Si", "Si", "Si", "Si", "Si", "Si", "Si", "Si", "Si", "Si", "Si", "Si", "Si", "Si", "Si", "Si", "Si", "Si", "Si", "Si", "Si", "Si", "Si", "Si", "Si", "Si", "Si", "Si", "Si", "Si", "Si", "Si", "Si", "Si", "Si", "Si", "Si", "Si", "Si", "Si", "Si", "Si", "Si", "Si", "Si", "Si", "Si", "Si", "Si", "Si", "Si", "Si", "Si", "Si", "Si", "Si", "Si", "Si", "Si", "Si", "Si", "Si", "Si", "Si", "Si", "Si", "Si", "Si", "Si", "Si", "Si", "Si", "Pt", "Si", "Si", "Si", "Si", "Si", "Pt", "V", "Pt", "V", "Pt", "Pt", "V", "V", "V", "V", "Si", "V", "Si", "Si", "Si", "V", "V", "V", "V", "V", "V", "V", "V", "V", "V", "V", "V", "V", "V", "V", "Pt", "Pt", "Pt", "Pt", "Pt", "V", "V", "V", "V", "V", "V", "V", "V", "V", "V", "V", "V", "V", "V", "V", "Pt", "Pt", "Pt", "Pt", "Pt", "V", "V", "V", "V", "V", "V", "V", "V", "V", "V", "V", "V", "V", "V", "V", "Pt", "Pt", "Pt", "Pt", "Pt", "V", "V", "V", "V", "V"], "cartesian_positions_angstrom": [[-0.718, 7.671, -13.637], [3.896, 6.083, -13.587], [0.814, 12.254, -13.605], [-2.241, 3.041, -13.576], [3.506, 8.818, -13.555], [5.843, 8.031, -13.516], [1.196, 9.583, -13.542], [-5.321, 9.213, -13.516], [0.459, 14.969, -13.497], [-1.11, 10.383, -13.502], [-3.414, 11.128, -13.483], [-0.332, 4.94, -13.479], [1.968, 4.198, -13.431], [-4.925, 6.519, -13.469], [-2.653, 5.711, -13.439], [0.034, 2.3, -12.446], [3.195, 11.565, -12.5], [-3.099, 8.324, -12.342], [1.563, 6.837, -12.245], [-1.428, 12.978, -12.21], [-0.386, 8.805, -11.524], [-1.287, 6.387, -11.45], [1.514, 13.423, -11.412], [4.276, 7.276, -11.415], [3.606, 4.969, -11.158], [5.086, 9.624, -11.196], [0.518, 11.103, -11.176], [2.362, 9.193, -11.172], [-5.026, 10.388, -11.111], [6.987, 7.616, -11.09], [-5.773, 8.143, -11.121], [-2.314, 10.49, -11.086], [0.776, 4.576, -10.96], [-1.949, 4.115, -11.035], [-3.756, 6.286, -10.536], [0.031, 2.196, -10.088], [3.087, 11.543, -10.143], [0.4, 6.893, -9.846], [-3.459, 8.679, -9.82], [-0.143, 13.265, -9.767], [5.282, 6.309, -9.379], [3.776, 8.458, -9.353], [2.17, 5.342, -9.074], [-0.948, 11.091, -9.264], [-1.858, 6.145, -8.95], [1.452, 9.822, -8.966], [-5.623, 5.904, -8.88], [-5.642, 9.54, -8.756], [-1.958, 2.111, -8.746], [-3.376, 11.841, -8.724], [1.852, 7.645, -7.792], [-2.026, 8.121, -7.481], [2.001, 11.616, -7.51], [-1.927, 4.116, -7.547], [5.696, 7.757, -7.476], [1.863, 3.756, -7.398], [-5.778, 7.684, -7.389], [-1.816, 10.584, -7.206], [-0.052, -0.016, -6.126], [-0.079, 3.858, -6.104], [3.886, 11.565, -6.134], [-3.853, 7.705, -6.071], [-3.836, 11.545, -6.17], [3.749, 7.694, -6.146], [-0.015, 7.694, -6.192], [0.063, 11.52, -6.094], [0.0, 1.923, -4.76], [0.0, 5.77, -4.76], [-3.846, 5.77, -4.76], [-3.846, 9.616, -4.76], [3.846, 5.77, -4.76], [3.846, 9.616, -4.76], [0.0, 9.616, -4.76], [0.0, 13.462, -4.76], [-5.77, 5.77, -3.4], [1.923, 1.923, -3.4], [-1.923, 1.923, -3.4], [-1.923, 5.77, -3.4], [-1.923, 9.616, -3.4], [5.77, 5.77, -3.4], [1.923, 5.77, -3.4], [1.923, 9.616, -3.4], [-5.77, 7.693, -2.04], [1.923, 3.846, -2.04], [-1.923, 3.846, -2.04], [-1.923, 7.693, -2.04], [-1.923, 11.539, -2.04], [5.77, 7.693, -2.04], [1.923, 7.693, -2.04], [1.923, 11.539, -2.04], [3.846, 11.539, -0.68], [-3.846, 7.693, -0.68], [0.0, 0.0, -0.68], [0.0, 3.846, -0.68], [0.0, 7.693, -0.68], [0.0, 11.539, -0.68], [3.846, 3.846, -0.68], [3.846, 7.693, -0.68], [-3.846, 5.77, 0.68], [-3.846, 9.616, 0.68], [0.0, 1.923, 0.68], [0.0, 5.77, 0.68], [0.0, 9.616, 0.68], [0.0, 13.462, 0.68], [3.846, 5.77, 0.68], [3.846, 9.616, 0.68], [-1.923, 1.923, 2.04], [-1.923, 5.77, 2.04], [1.923, 13.462, 2.04], [-5.77, 9.616, 2.04], [1.923, 5.77, 2.04], [1.923, 9.616, 2.04], [-1.923, 9.616, 2.04], [5.77, 5.77, 2.04], [-1.923, 3.846, 3.4], [-1.923, 7.693, 3.4], [-5.77, 7.693, 3.4], [1.923, 3.846, 3.4], [1.923, 7.693, 3.4], [1.923, 11.539, 3.4], [-1.923, 11.539, 3.4], [5.77, 7.693, 3.4], [0.0, 0.0, 4.76], [0.0, 3.846, 4.76], [-3.846, 3.846, 4.76], [-3.846, 7.693, 4.76], [3.846, 3.846, 4.76], [3.846, 7.693, 4.76], [0.0, 7.693, 4.76], [0.0, 11.539, 4.76], [-0.008, 1.936, 6.134], [0.001, 5.763, 6.162], [-3.838, 5.779, 6.103], [-3.844, 9.608, 6.119], [3.853, 5.763, 6.118], [3.828, 9.618, 6.104], [0.026, 9.6, 6.132], [-0.035, 13.469, 6.127], [-5.77, 5.793, 7.424], [-1.91, 9.574, 7.464], [-1.967, 1.967, 7.464], [1.93, 1.932, 7.491], [1.968, 5.752, 7.51], [-1.96, 5.76, 7.52], [1.954, 9.577, 7.52], [5.738, 5.768, 7.527], [1.934, 11.582, 8.766], [5.7, 7.767, 8.826], [-1.914, 11.465, 8.836], [-5.776, 7.682, 8.82], [1.975, 3.833, 8.89], [-1.915, 7.686, 8.884], [-2.07, 3.837, 8.896], [2.078, 7.641, 8.921], [-0.065, 3.843, 10.09], [7.643, 7.718, 10.112], [0.057, 11.532, 10.124], [0.09, 7.677, 10.16], [-3.882, 7.675, 10.208], [-3.759, 11.458, 10.306], [3.664, 11.492, 10.336], [3.985, 7.724, 10.48], [-0.564, 13.437, 11.354], [0.365, 9.604, 11.443], [-0.289, 1.948, 11.466], [0.155, 5.722, 11.472], [-3.996, 5.79, 11.603], [4.568, 5.669, 11.645], [-3.876, 9.497, 11.742], [3.057, 9.638, 11.782], [5.281, 9.363, 12.569], [1.758, 2.902, 12.564], [2.169, 5.228, 12.632], [-1.554, 9.702, 12.71], [-1.996, 5.958, 12.714], [-7.023, 7.128, 12.894], [1.424, 9.491, 13.624], [-1.292, 12.928, 13.734], [-4.975, 6.176, 13.764], [3.418, 11.333, 13.864], [-0.156, 4.81, 13.868], [-3.232, 10.925, 13.917], [-2.918, 8.079, 13.934], [-0.557, 7.566, 13.947], [0.115, 1.805, 13.974], [-5.177, 8.818, 14.015], [5.982, 7.65, 14.096], [4.096, 5.922, 14.086], [1.019, 11.991, 14.227], [1.872, 7.06, 14.25], [-1.937, 3.157, 14.315], [2.097, 3.912, 14.978], [3.769, 8.649, 15.008], [-0.898, 10.167, 15.088], [-2.533, 5.54, 15.128], [0.483, 14.735, 15.252], [-4.427, 7.409, 16.217], [1.8, 10.518, 16.206], [0.954, 8.307, 16.213], [-3.652, 9.744, 16.241], [-2.89, 12.052, 16.247], [0.222, 5.961, 16.247], [2.534, 12.813, 16.258], [6.366, 8.985, 16.274], [5.566, 6.636, 16.293], [-0.48, 3.646, 16.285], [-1.73, 7.851, 16.295], [-0.198, 12.43, 16.319], [1.365, 1.67, 16.327], [4.453, 10.905, 16.349], [2.863, 6.304, 16.357], [-2.476, 5.55, 17.437], [3.67, 8.592, 17.417], [2.137, 3.986, 17.398], [0.584, 14.762, 17.508], [-0.949, 10.123, 17.42], [-2.069, 2.83, 18.669], [4.055, 5.904, 18.656], [-5.153, 8.984, 18.657], [0.985, 12.056, 18.653], [-0.547, 7.457, 18.65], [0.198, 2.074, 18.673], [-1.336, 12.824, 18.65], [-2.884, 8.227, 18.659], [3.286, 11.296, 18.638], [1.719, 6.7, 18.691], [-0.165, 4.777, 18.634], [5.971, 7.839, 18.656], [-3.254, 10.905, 18.633], [-4.788, 6.301, 18.631], [1.365, 9.38, 18.612], [-2.48, 5.524, 19.811], [3.665, 8.608, 19.829], [2.133, 3.989, 19.824], [0.59, 14.754, 19.861], [-0.944, 10.155, 19.834], [-0.555, 3.604, 21.008], [5.58, 6.654, 21.003], [-3.637, 9.758, 21.028], [2.498, 12.826, 20.982], [0.974, 8.218, 21.012], [0.215, 5.936, 21.012], [6.37, 9.004, 21.019], [-2.867, 12.082, 21.02], [-4.406, 7.476, 21.012], [1.754, 10.56, 20.968], [4.433, 10.911, 21.016], [2.911, 6.303, 21.054], [1.369, 1.678, 21.038], [-0.182, 12.456, 21.047], [-1.71, 7.842, 21.037], [-2.489, 5.536, 22.166], [3.682, 8.59, 22.276], [2.149, 3.992, 22.182], [0.586, 14.762, 22.293], [-0.963, 10.14, 22.23]]}, "structure_relaxed_in_r2scan": {"lattice_angstrom": [[7.693, 7.693, 0.0], [-7.693, 7.693, 0.0], [2.09, 1.693, 36.9]], "species": ["Pt", "Pt", "Pt", "Pt", "V", "V", "V", "Pt", "V", "V", "V", "V", "V", "V", "V", "V", "V", "V", "V", "V", "Si", "V", "V", "V", "V", "V", "V", "Pt", "V", "Pt", "V", "Pt", "Pt", "V", "Pt", "Si", "Si", "Si", "Si", "Si", "Si", "Si", "Si", "Si", "Si", "Si", "Si", "Si", "Si", "Pt", "Si", "Si", "Si", "Si", "Si", "Si", "Si", "Si", "Si", "Si", "Si", "Si", "Si", "Si", "Si", "Si", "Si", "Si", "Si", "Si", "Si", "Si", "Si", "Si", "Si", "Si", "Si", "Si", "Si", "Si", "Si", "Si", "Si", "Si", "Si", "Si", "Si", "Si", "Si", "Si", "Si", "Si", "Si", "Si", "Si", "Si", "Si", "Si", "Si", "Si", "Si", "Si", "Si", "Si", "Si", "Si", "Si", "Si", "Si", "Si", "Si", "Si", "Si", "Si", "Si", "Si", "Si", "Si", "Si", "Si", "Si", "Si", "Si", "Si", "Si", "Si", "Si", "Si", "Si", "Si", "Si", "Si", "Si", "Si", "Si", "Si", "Si", "Si", "Si", "Si", "Si", "Si", "Si", "Si", "Si", "Si", "Si", "Si", "Si", "Si", "Si", "Si", "Si", "Si", "Si", "Si", "Si", "Si", "Si", "Si", "Si", "Si", "Si", "Si", "Si", "Si", "Si", "Si", "Si", "Si", "Pt", "Si", "Si", "Si", "Si", "Si", "Pt", "V", "Pt", "V", "Pt", "Pt", "V", "V", "V", "V", "Si", "V", "Si", "Si", "Si", "V", "V", "V", "V", "V", "V", "V", "V", "V", "V", "V", "V", "V", "V", "V", "Pt", "Pt", "Pt", "Pt", "Pt", "V", "V", "V", "V", "V", "V", "V", "V", "V", "V", "V", "V", "V", "V", "V", "Pt", "Pt", "Pt", "Pt", "Pt", "V", "V", "V", "V", "V", "V", "V", "V", "V", "V", "V", "V", "V", "V", "V", "Pt", "Pt", "Pt", "Pt", "Pt", "V", "V", "V", "V", "V"], "cartesian_positions_angstrom": [[-0.71, 7.708, -13.628], [3.903, 6.107, -13.57], [0.799, 12.273, -13.582], [-2.25, 3.063, -13.533], [3.507, 8.839, -13.531], [5.839, 8.058, -13.546], [1.198, 9.638, -13.518], [-5.342, 9.226, -13.485], [0.446, 14.983, -13.511], [-1.109, 10.41, -13.505], [-3.448, 11.151, -13.469], [-0.328, 4.976, -13.472], [1.952, 4.24, -13.425], [-4.939, 6.55, -13.454], [-2.637, 5.732, -13.397], [0.035, 2.339, -12.457], [3.18, 11.597, -12.499], [-3.103, 8.334, -12.348], [1.603, 6.898, -12.242], [-1.462, 12.97, -12.2], [-0.419, 8.836, -11.499], [-1.301, 6.425, -11.437], [1.512, 13.432, -11.426], [4.28, 7.298, -11.38], [3.533, 5.0, -11.152], [5.106, 9.591, -11.18], [0.482, 11.116, -11.138], [2.37, 9.282, -11.148], [-4.988, 10.426, -11.118], [6.979, 7.615, -11.185], [-5.754, 8.224, -11.064], [-2.343, 10.518, -11.116], [0.78, 4.622, -11.007], [-1.967, 4.121, -10.984], [-3.787, 6.309, -10.54], [-0.002, 2.22, -10.097], [3.143, 11.548, -10.123], [0.348, 7.027, -9.869], [-3.428, 8.673, -9.788], [-0.156, 13.328, -9.782], [5.247, 6.304, -9.322], [3.725, 8.469, -9.315], [2.141, 5.487, -9.04], [-1.031, 11.199, -9.253], [-1.902, 6.109, -8.963], [1.287, 9.616, -8.969], [-5.641, 5.88, -8.871], [-5.676, 9.533, -8.747], [-1.963, 2.075, -8.709], [-3.412, 11.883, -8.679], [1.911, 7.58, -7.617], [-2.026, 8.134, -7.524], [2.012, 11.51, -7.615], [-1.928, 4.097, -7.543], [5.688, 7.732, -7.444], [1.869, 3.785, -7.441], [-5.778, 7.667, -7.377], [-1.826, 10.616, -7.171], [-0.049, -0.02, -6.112], [-0.066, 3.861, -6.11], [3.862, 11.562, -6.152], [-3.833, 7.705, -6.08], [-3.849, 11.548, -6.15], [3.772, 7.686, -6.095], [-0.039, 7.682, -6.186], [0.079, 11.526, -6.122], [0.0, 1.923, -4.76], [0.0, 5.77, -4.76], [-3.846, 5.77, -4.76], [-3.846, 9.616, -4.76], [3.846, 5.77, -4.76], [3.846, 9.616, -4.76], [0.0, 9.616, -4.76], [0.0, 13.462, -4.76], [-5.77, 5.77, -3.4], [1.923, 1.923, -3.4], [-1.923, 1.923, -3.4], [-1.923, 5.77, -3.4], [-1.923, 9.616, -3.4], [5.77, 5.77, -3.4], [1.923, 5.77, -3.4], [1.923, 9.616, -3.4], [-5.77, 7.693, -2.04], [1.923, 3.846, -2.04], [-1.923, 3.846, -2.04], [-1.923, 7.693, -2.04], [-1.923, 11.539, -2.04], [5.77, 7.693, -2.04], [1.923, 7.693, -2.04], [1.923, 11.539, -2.04], [3.846, 11.539, -0.68], [-3.846, 7.693, -0.68], [0.0, 0.0, -0.68], [0.0, 3.846, -0.68], [0.0, 7.693, -0.68], [0.0, 11.539, -0.68], [3.846, 3.846, -0.68], [3.846, 7.693, -0.68], [-3.846, 5.77, 0.68], [-3.846, 9.616, 0.68], [0.0, 1.923, 0.68], [0.0, 5.77, 0.68], [0.0, 9.616, 0.68], [0.0, 13.462, 0.68], [3.846, 5.77, 0.68], [3.846, 9.616, 0.68], [-1.923, 1.923, 2.04], [-1.923, 5.77, 2.04], [1.923, 13.462, 2.04], [-5.77, 9.616, 2.04], [1.923, 5.77, 2.04], [1.923, 9.616, 2.04], [-1.923, 9.616, 2.04], [5.77, 5.77, 2.04], [-1.923, 3.846, 3.4], [-1.923, 7.693, 3.4], [-5.77, 7.693, 3.4], [1.923, 3.846, 3.4], [1.923, 7.693, 3.4], [1.923, 11.539, 3.4], [-1.923, 11.539, 3.4], [5.77, 7.693, 3.4], [0.0, 0.0, 4.76], [0.0, 3.846, 4.76], [-3.846, 3.846, 4.76], [-3.846, 7.693, 4.76], [3.846, 3.846, 4.76], [3.846, 7.693, 4.76], [0.0, 7.693, 4.76], [0.0, 11.539, 4.76], [-0.004, 1.936, 6.13], [-0.008, 5.763, 6.158], [-3.842, 5.78, 6.099], [-3.847, 9.61, 6.118], [3.855, 5.76, 6.112], [3.826, 9.624, 6.1], [0.024, 9.603, 6.132], [-0.037, 13.468, 6.127], [-5.771, 5.804, 7.42], [-1.916, 9.579, 7.462], [-1.964, 1.972, 7.45], [1.929, 1.941, 7.49], [1.961, 5.752, 7.489], [-1.967, 5.764, 7.516], [1.951, 9.596, 7.517], [5.734, 5.762, 7.525], [1.932, 11.602, 8.772], [5.683, 7.769, 8.796], [-1.927, 11.464, 8.845], [-5.766, 7.691, 8.815], [1.979, 3.847, 8.88], [-1.934, 7.69, 8.877], [-2.056, 3.841, 8.89], [2.051, 7.645, 8.886], [-0.049, 3.864, 10.096], [7.632, 7.752, 10.063], [0.052, 11.539, 10.13], [0.077, 7.694, 10.14], [-3.887, 7.697, 10.23], [-3.782, 11.472, 10.327], [3.68, 11.511, 10.327], [3.942, 7.722, 10.422], [-0.608, 13.468, 11.305], [0.342, 9.611, 11.451], [-0.299, 1.946, 11.442], [0.177, 5.759, 11.477], [-3.972, 5.8, 11.634], [4.605, 5.703, 11.613], [-3.891, 9.51, 11.786], [3.128, 9.66, 11.763], [5.321, 9.371, 12.582], [1.683, 2.948, 12.527], [2.165, 5.239, 12.621], [-1.552, 9.679, 12.75], [-1.948, 5.992, 12.73], [-7.118, 7.116, 12.92], [1.509, 9.523, 13.61], [-1.311, 12.922, 13.742], [-5.027, 6.204, 13.788], [3.412, 11.393, 13.914], [-0.162, 4.755, 13.916], [-3.187, 10.927, 14.021], [-2.931, 8.081, 13.93], [-0.515, 7.564, 13.944], [0.148, 1.756, 13.947], [-5.215, 8.829, 13.954], [5.974, 7.635, 14.093], [4.09, 5.944, 14.056], [0.98, 12.005, 14.214], [1.901, 7.088, 14.21], [-1.937, 3.125, 14.323], [2.114, 3.924, 14.959], [3.795, 8.647, 15.034], [-0.843, 10.164, 15.11], [-2.563, 5.515, 15.122], [0.498, 14.724, 15.291], [-4.402, 7.401, 16.21], [1.818, 10.5, 16.21], [0.972, 8.288, 16.204], [-3.639, 9.704, 16.244], [-2.88, 12.038, 16.308], [0.223, 5.977, 16.242], [2.547, 12.791, 16.235], [6.387, 8.973, 16.262], [5.567, 6.594, 16.281], [-0.462, 3.617, 16.31], [-1.731, 7.837, 16.272], [-0.211, 12.409, 16.345], [1.394, 1.666, 16.299], [4.474, 10.898, 16.379], [2.875, 6.284, 16.349], [-2.459, 5.548, 17.461], [3.679, 8.584, 17.436], [2.145, 3.98, 17.404], [0.599, 14.758, 17.539], [-0.953, 10.101, 17.454], [-2.063, 2.828, 18.663], [4.062, 5.913, 18.659], [-5.146, 8.984, 18.642], [0.987, 12.047, 18.641], [-0.537, 7.452, 18.625], [0.215, 2.064, 18.638], [-1.333, 12.828, 18.653], [-2.874, 8.226, 18.648], [3.281, 11.3, 18.63], [1.725, 6.696, 18.674], [-0.154, 4.779, 18.644], [5.971, 7.837, 18.66], [-3.25, 10.902, 18.659], [-4.784, 6.291, 18.632], [1.37, 9.374, 18.614], [-2.473, 5.509, 19.82], [3.664, 8.606, 19.816], [2.137, 3.979, 19.818], [0.596, 14.761, 19.851], [-0.936, 10.144, 19.835], [-0.542, 3.602, 21.018], [5.593, 6.649, 21.014], [-3.632, 9.755, 21.046], [2.512, 12.815, 20.98], [0.98, 8.204, 21.011], [0.221, 5.927, 21.035], [6.368, 8.991, 21.02], [-2.866, 12.074, 21.041], [-4.41, 7.458, 21.018], [1.767, 10.547, 20.974], [4.444, 10.898, 21.013], [2.917, 6.3, 21.039], [1.372, 1.669, 21.005], [-0.178, 12.444, 21.03], [-1.7, 7.833, 21.021], [-2.48, 5.535, 22.138], [3.689, 8.595, 22.262], [2.15, 3.99, 22.143], [0.592, 14.744, 22.278], [-0.95, 10.141, 22.193]]}}], "notes_on_the_results": {"notes": ["in its cell the two crystals have mixed, so the interface isn't abrupt: the barrier there is that of the mixed layer found, and not of the contact's own crystal and face, and the interface energy includes the heat of that reaction, as far as this thin cell and short search let it go", "the search could add or remove atoms at the chemical potentials given, as if from a reservoir, and the interface energy includes what that gained; had the two crystals been their only source, with pure elements left over, the same cells would give 1.15 J/m², or less if those elements reacted in turn"]}, "run_times": ["structure search with the learned potential PET-MAD (256 atoms): 1,783 s on 16 vCPUs (AMD EPYC).", "r²SCAN relaxation in our DFT code (256 atoms): 231 s on 60 vCPUs (AMD EPYC).", "r²SCAN single point in our DFT code (256 atoms): 1,489 s on 60 vCPUs (AMD EPYC)."]}